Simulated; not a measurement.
{"formula": "MgCu2Ge", "space_group": "Cmcm", "property": "relaxed structure and formation energy", "method": {"name": "r²SCAN", "program": "dft", "known_error": "On alloys and other crystals with few anions or none in our tests, it missed measured formation enthalpies by 0.05 eV per atom and volumes by 1.5% on average. Its competing phases and elements may have used any of our builds. Put on one zero, their energies agreed within 0.13 meV per atom in nine of ten, but about one magnetic run in fifty ended in another state."}, "notes": ["A learned potential took the relaxation's first steps, and DFT finished it. No distortion of lower symmetry was looked for, except any that an order of spins or orbitals brings, so the crystal may be unstable against one.", "The hull is built from a list of measured and predicted phases of these elements, in the same method. Most of those were relaxed by a learned potential and then loosely by DFT, which in a few left the potential's cell as it was.", "In our tests the cohesive energies of 22 transition metals missed by 0.4 eV per atom on average, and a compound carries its elements' errors in proportion.", "The states at the Fermi level are averaged over about 0.1 eV.", "The formation energy is relative to hcp Mg, fcc Cu and diamond Ge.", "Our list of phases has no other structure of this formula, so none was compared."], "structure": {"cell": {"a": 3.909, "b": 9.165, "c": 6.707}, "sites": [["Mg", "4c", 0, 0.0608, 0.25], ["Cu", "8f", 0, 0.3648, 0.0621], ["Ge", "4c", 0, 0.7688, 0.25]], "relaxed_in": "r²SCAN", "before_relaxation": {"source": "a calculated one from the Alexandria database", "space_group": "Cmcm", "cell": {"a": 3.981, "b": 9.18, "c": 6.795}, "sites": [["Mg", "4c", 0, 0.0623, 0.25], ["Cu", "8f", 0, 0.3647, 0.0615], ["Ge", "4c", 0, 0.7693, 0.25]]}}, "values": {"formation_energy_eV_per_atom": -0.05, "energy_above_hull_meV_per_atom": 109, "cohesive_energy_eV_per_atom": 3.39, "band_gap_eV": 0.0, "states_at_fermi_level_per_eV_per_atom": 0.33, "unenhanced_sommerfeld_coefficient_mJ_per_K2_per_mol_of_atoms": 0.79, "density_g_per_cm3": 6.19, "volume_Å3_per_atom": 15.02, "magnetic_order": "none", "dimensions_of_bonding": 3, "is_polar": false, "nearest_neighbours_Å": {"Cu–Ge": 2.42, "Mg–Ge": 2.68}, "neighbours": {"Mg": "3 Ge (1 at 2.68 and 2 at 2.73 Å) and 10 Cu (8 at 2.94 and 2 at 3.06 Å)", "Cu": "3 Ge (1 at 2.42 and 2 at 2.49 Å), 4 Cu (1 at 2.52, 1 at 2.61 and 2 at 2.99 Å) and 5 Mg (4 at 2.94 and 1 at 3.06 Å)", "Ge": "6 Cu (2 at 2.42 and 4 at 2.49 Å) and 3 Mg (1 at 2.68 and 2 at 2.73 Å)"}, "shortest_distances_of_other_pairs_Å": {"Mg–Mg": 3.53, "Ge–Ge": 3.9}, "lowest_mixture_of_other_formulas": [{"formula": "Mg2Cu3Ge", "space_group": "P6_3/mmc", "share_of_atoms": 0.75, "formation_energy_eV_per_atom": -0.211, "structure_is_from": "the Materials Project"}, {"formula": "Cu", "share_of_atoms": 0.125}, {"formula": "Ge", "share_of_atoms": 0.125}], "energy_above_that_mixture_meV_per_atom": 109}, "notes_on_the_results": {"notes": ["No lower state came from starting with parallel spins."]}, "run_times": {"relaxation_and_ground_state": ["The learned potential PET-MAD, first guess at the structure, which DFT may not use (8 atoms): 19 s on 4 vCPUs (AMD EPYC).", "r²SCAN single point, 5 runs (8 atoms): from 11 s (80 k-points, spin-polarised) to 38 s (800 k-points) on 4 vCPUs (Intel Xeon), summing to 1.8 min.", "r²SCAN relaxation, 2 runs (8 atoms): 10 s (320 k-points, 5 steps) and 21 s (800 k-points, 7 steps) on 16 vCPUs (Intel Xeon).", "r²SCAN single point with band energies (8 atoms, 400 k-points, bands at 295 k-points): 18 s on 16 vCPUs (Intel Xeon).", "Together these used 22 vCPU-minutes."]}}